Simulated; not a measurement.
{"formula": "CdIn4P4Se", "space_group": "R3m", "property": "surface energy and band edges", "of": {"face": "(1 0 -1 1)", "terminations": ["half a plane of Se, with In at 0.18 Å beneath it as cut", "half a plane of Se, with In at 0.55 Å beneath it as cut"]}, "method": {"name": "r²SCAN+rVV10 on a slab", "program": "dft"}, "notes": ["The cut leaves half of one plane on each side, and a face that ends in a whole plane can have very different values.", "The cut breaks 6.9 In–P (2.54 to 2.55 Å), 2.1 Cd–Se (2.66 Å) and 0.7 In–Se (2.61 Å) bonds per nm², for the two new faces together.", "The slab's two sides differ, so its energy and stress are their means, and any pair of numbers is in the order of the terminations.", "The slab is bare and stoichiometric. A learned potential (PET-OMat) chose its cut."], "caution": "Some of these results are doubtful; see the notes after them.", "values": {"mean_surface_energy_J_per_m2": null, "ionisation_energy_eV": null, "electron_affinity_eV": null}, "structure": {"cell": {"a": 4.178, "c": 51.618}, "sites": [["Cd", "3a", 0, 0, 0], ["In", "3a", 0, 0, 0.1957], ["In", "3a", 0, 0, 0.3977], ["In", "3a", 0, 0, 0.5945], ["In", "3a", 0, 0, 0.7967], ["P", "3a", 0, 0, 0.0484], ["P", "3a", 0, 0, 0.2455], ["P", "3a", 0, 0, 0.4475], ["P", "3a", 0, 0, 0.8464], ["Se", "3a", 0, 0, 0.645]], "relaxed_in": "r²SCAN+rVV10", "starting_structure": "a calculated one, made by putting other elements into a structure from the Materials Project or the Crystallography Open Database and relaxing it with the learned potential PET-OMat", "slab": {"atoms": 100, "thickness_A": 18.0, "surface_cell": {"a": 8.36, "b": 17.37, "gamma": 96.9}}}, "ground_state": {"method": "r²SCAN+rVV10", "program": "dft", "energy_above_hull_meV_per_atom": 11, "magnetic_order": "none"}, "notes_on_the_results": {"notes": ["As cut, the slab has an electric field inside, from a polar cut or from charge that passes between its sides, and it wasn't relaxed. Another termination of this face needn't have one. Such a field tilts a slab's levels, and makes its energy depend on its thickness. So its figures are unreliable, and none is given as a value.", "The remaining notes are on the crystal's structure and ground state.", "At its size, the gap in r²SCAN+rVV10 is typically 20 to 40% too narrow, by our tests, and can be under half the real one."], "on_the_method": {"known_error": "None applies, since it gives no value."}}, "run_times": {"this_property": ["The learned potential PET-OMat, first guess at the structure, which DFT may not use (10 atoms): 9 s on 4 vCPUs (AMD EPYC).", "The learned potential PET-OMat, screening and relaxations of candidate slabs, 4 runs (at most 128 atoms): from 34 s (1 face) to 5.7 min (14 faces) on 16 vCPUs, summing to 8.6 min.", "r²SCAN+rVV10 relaxation in a fixed cell (50 atoms, 8 k-points, cell with vacuum, 4 steps): 6 s on one H100 GPU.", "r²SCAN+rVV10 relaxation in a fixed cell (80 atoms, 8 k-points, cell with vacuum, 6 steps): 2.7 min on 16 vCPUs (AMD EPYC).", "r²SCAN+rVV10 single point, 3 runs: from 31 s (10 atoms, 112 k-points) to 3.8 min (50 atoms, 8 k-points, cell with vacuum) on 4 vCPUs (Intel Xeon), summing to 5.0 min.", "r²SCAN+rVV10 single point, 4 runs: from 37 s (20 atoms, 56 k-points) to 2.0 min (80 atoms, 7 k-points, cell with vacuum) on 16 vCPUs, summing to 4.7 min.", "r²SCAN+rVV10 single point, 2 runs: 7 s (40 atoms, 104 k-points, cell with vacuum) and 7 s (20 atoms, 416 k-points) on one H100 GPU.", "r²SCAN+rVV10 single point with band energies, 2 runs (80 atoms, cell with vacuum): 3.2 min (8 k-points, bands at 17 k-points) and 3.6 min (7 k-points, bands at 15 k-points) on 16 vCPUs (AMD EPYC).", "HSE06 single point with band energies (10 atoms, 100 k-points, bands at 1 k-point): 37 s on 16 vCPUs (AMD EPYC).", "r²SCAN+rVV10 single point with band energies (10 atoms, 100 k-points, bands at 1 k-point): 10 s on 4 vCPUs (AMD EPYC).", "r²SCAN+rVV10 single point, 16 runs: from 17 s (50 atoms, 3 k-points, cell with vacuum) to 9.1 min (100 atoms, 28 k-points, cell with vacuum) on 16 vCPUs (AMD EPYC), summing to 41 min.", "r²SCAN+rVV10 single point (20 atoms, 15 k-points, cell with vacuum): 29 s on 4 vCPUs (AMD EPYC).", "HSE06 single point, 3 runs (cell with vacuum): from 68 s (20 atoms, 15 k-points) to 2.6 min (50 atoms, 4 k-points) on 16 vCPUs (AMD EPYC), summing to 6.4 min.", "r²SCAN+rVV10 relaxation in a fixed cell, 5 runs (cell with vacuum): from 27 s (20 atoms, 24 k-points, 6 steps) to 2.0 min (80 atoms, 6 k-points, 5 steps) on 16 vCPUs (AMD EPYC), summing to 5.4 min.", "Together these used 21 vCPU-hours and 20 s of an H100.", "These runs were for 7 cuts of its faces together."]}}